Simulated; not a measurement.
{"formula": "NH4V(NH3)O(PO4)", "space_group": "P2_1", "property": "band gap", "method": {"name": "HSE06, without phonons or spin–orbit coupling", "program": "dft", "known_error": "In our tests on seven magnetic oxides of Ti or V, HSE06's gap was 0.9 to 2.2 eV wider than the measured one."}, "notes": ["The least direct gap is taken within one spin.", "HSE06's band edges were sought on its k-mesh, at points where the ground state's bands lie at or near their edges, and where its own levels pointed to a narrower gap. So a place that symmetry doesn't fix is usually taken from those bands, and is only rough.", "Excitations within a partly filled d shell can absorb light far below this gap.", "Coordinates of k are in the reciprocal axes of the conventional cell.", "The remaining notes are on the crystal's structure and ground state.", "r²SCAN+U+rVV10 can choose the wrong magnetic order, or give one to a crystal that really has none.", "A U can give moments to a compound with one d electron that really has none, as it does the metal SrVO₃, and VO₂, whose ions really pair."], "caution": "The crystal's structure or ground state is in some doubt; see the notes after the results.", "structure": {"cell": {"a": 6.727, "b": 4.869, "c": 8.317, "beta": 90.2}, "sites": [["V", "2a", 0.1472, 0, 0.3364], ["P", "2a", 0.1293, 0.9547, 0.7242], ["O", "2a", 0.0323, 0.2818, 0.1894], ["O", "2a", 0.0782, 0.2606, 0.7258], ["O", "2a", 0.1215, 0.8321, 0.5499], ["O", "2a", 0.3283, 0.8575, 0.245], ["O", "2a", 0.3334, 0.9151, 0.7991], ["N", "2a", 0.3351, 0.3103, 0.4396], ["N", "2a", 0.3333, 0.4347, 0.9837], ["H", "2a", 0.2052, 0.4074, 0.0502], ["H", "2a", 0.2607, 0.4808, 0.4775], ["H", "2a", 0.3243, 0.6134, 0.9163], ["H", "2a", 0.3479, 0.2727, 0.9058], ["H", "2a", 0.437, 0.3674, 0.3546], ["H", "2a", 0.4135, 0.2435, 0.537], ["H", "2a", 0.4523, 0.4432, 0.0611]], "relaxed_in": "r²SCAN+U+rVV10 (U = 1 eV on V)", "starting_structure": "a calculated one from the Materials Project"}, "values": {"band_gap_eV": 4.22, "gap_type": "indirect, but nearly direct", "valence_top_at": "near k = (0, 0.29, 0.5)", "conduction_bottom_at": "zone-boundary point k = (0, 0, 0.5)", "least_direct_gap_eV": 4.24, "least_direct_gap_at": "near k = (0, 0.23, 0.5)", "sizes_of_the_largest_moments_within_atomic_spheres_μB": {"V": 0.71, "O": 0.1}}, "ground_state": {"method": "r²SCAN+U+rVV10", "program": "dft", "energy_above_hull_meV_per_atom": 0, "band_gap_eV": 2.54, "magnetic_order": "ferromagnetic", "kind_of_order_is_decided_in_this_method": false}, "notes_on_the_results": {"notes": ["Both edges belong to the majority spin.", "The remaining notes are on the crystal's structure and ground state.", "The magnetic order is undecided, since the lowest states are too close to rank with confidence."]}, "run_times": {"this_property": ["HSE06 single point with band energies (32 atoms, 45 k-points, bands at 9 k-points, spin-polarised): 89 s on 16 vCPUs (AMD EPYC)."]}}